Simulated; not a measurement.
{"formula": "Cs2Ag2ZrTe4", "space_group": "C222", "property": "refractive index and optical absorption", "method": {"name": "r²SCAN+rVV10 by independent particles, moved to HSE06's gap, without excitons, local fields, phonons or spin–orbit coupling", "program": "dft", "known_error": "In our tests on 54 crystals with direct gaps over 1.2 eV, it missed the refractive index measured below the gap by 3% on average, while Abbe numbers were about a quarter too high, and absorption near the edge was often only half the measured."}, "notes": ["If p, d or f levels of Te form a band edge, spin–orbit coupling mixes them, which can brighten a weak or forbidden transition, though not one that parity forbids, and can shrink the spread between polarisations.", "The onsets share the error of HSE06's gap. In our tests on nine compounds of Cu with an early transition metal, HSE06 was usually too wide, by 0.3 eV on average, and in two such oxides of Ag it was within 0.25.", "Coordinates of k are in the reciprocal axes of the conventional cell.", "The remaining notes are on the crystal's structure and ground state.", "r²SCAN+rVV10 puts Cu's and Ag's filled d levels too high, so such a compound's gap is typically 0.6 to 1.1 eV too narrow, and can close."], "structure": {"cell": {"a": 6.547, "b": 15.207, "c": 6.543}, "sites": [["Cs", "4k", 0.25, 0.25, 0.2601], ["Ag", "2a", 0, 0, 0], ["Ag", "2c", 0.5, 0, 0.5], ["Zr", "2b", 0, 0.5, 0], ["Te", "8l", 0.2429, 0.3943, 0.7582]], "relaxed_in": "r²SCAN+rVV10", "starting_structure": "a measured one from the Crystallography Open Database"}, "values": {"refractive_index_at_long_wavelengths": 2.5, "electronic_permittivity": 6.23, "refractive_index_at_589_nm": 2.8, "refractive_index_at_589_nm_by_polarisation": {"along a": 2.83, "along b": 2.78, "along c": 2.8}, "birefringence_at_long_wavelengths": 0.036, "birefringence_at_589_nm": 0.055, "abbe_number": null, "onset_of_direct_absorption_at_1_per_μm_eV": 2.52, "onset_above_band_gap_eV": 0.54, "onset_of_direct_absorption_at_10_per_μm_eV": 2.8, "direct_absorption_at_589_nm_per_μm": 0, "efficiency_of_an_ideal_solar_cell_0.5_μm_thick_by_direct_absorption_percent": 10.4}, "ground_state": {"method": "r²SCAN+rVV10", "program": "dft", "energy_above_hull_meV_per_atom": 0, "magnetic_order": "none"}, "notes_on_the_results": {"notes": ["Every transition is moved up by 0.43 eV, which makes the least direct gap 2.32 eV, as in HSE06. The band gap in HSE06 is 1.98 eV, and without phonons nothing is absorbed between the two.", "The transition across r²SCAN+rVV10's least direct gap, at the zone-boundary point k = (0, 0, 0.5), is weak: its Kane energy 2|p|²/m is 0.34 eV, as a mean over polarisations (1.0 along a, 0.00 along b and 0.00 along c). The first transition at that point whose mean Kane energy is 1 eV or more lies 1.07 eV higher.", "Some polarisation reaches 1 per μm at 2.35 eV, and at 2.68 eV all of them do, a spread of 0.33 eV. By axis, it is first reached at 2.35 eV along a, 2.68 eV along b and 2.64 eV along c.", "Up to 9 eV, the mean ε₂, smoothed, has peaks of 9.6 at 3.4 eV, 8.3 at 4.5 eV, 6.4 at 6.0 eV and 6.3 at 7.2 eV.", "The mean index rises by 0.4066 from 656 to 486 nm, for an Abbe number of 4.4, which doesn't count, since the crystal absorbs at or near those wavelengths.", "Sunlight (AM1.5G) offers 15.1 mA/cm² above the band gap of 1.98 eV, of which a film 500 nm thick on a mirror, with no reflection at its front, absorbs 6.8 by direct transitions. With only the radiative loss of a perfect absorber with that gap, a film's efficiency would be 10.4%. With so indirect a gap a real film also absorbs with a phonon's help, as silicon does, and could be far more efficient."]}, "run_times": {"this_property": ["HSE06 single point with band energies (9 atoms, 36 k-points, bands at 4 k-points): 61 s on 16 vCPUs (Intel Xeon).", "r²SCAN+rVV10 single point with independent-particle optics, 2 runs (9 atoms, 75 k-points): 36 s (1 k-point for the optics, 24 empty bands) and 7.2 min (61 empty bands) on 4 vCPUs (AMD EPYC).", "Together these used 47 vCPU-minutes."]}}